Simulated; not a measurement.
{"title": "H₂O breaking the last Si–Ge back bond of (*Ge)Si(OH)₃, on Ge(111), with one H on each top Ge atom", "sort": "cleavage of the last back bond", "process": "chemical etching, by neutral molecules or atoms in a vacuum, with no ions, light or solvent", "equation": "(*Ge)Si(OH)₃ + H₂O(g) → *GeH + Si(OH)₄(g)", "notation": "A star marks an atom that is bound to the rest of the solid, a dot a dangling bond, and (g) one molecule or atom in the gas.", "surface": "Ge(111), with one H on each top Ge atom. In place of one H, a further Si atom with OH, OH and OH was bound to the surface.", "molecules": ["H₂O, water"], "series": [{"series": "A molecule breaks one of a surface atom's bonds (the proton's relay: none; the surface: Ge(111), with one H on each top Ge atom; the site: 1; the bond: to *Ge (a back bond); the atom's end groups: (OH)₃; the atom's bonds to the solid: 1; the added atom: Si)", "what_changes": "the etchant", "here": "H₂O"}, {"series": "A molecule breaks one of a surface atom's bonds (the etchant: H₂O; the proton's relay: none; the surface: Ge(111), with one H on each top Ge atom; the site: 1; the bond: to *Ge (a back bond); the atom's bonds to the solid: 1; the added atom: Si)", "what_changes": "the atom's end groups", "here": "(OH)₃"}], "method": {"slab": "The slab was cut from the bulk crystal, with 3 bilayers and an H-capped back. The lowest bilayer and its H are held. For this record DFT relaxed all but the 27 held atoms of the slab's 78 (Ge₅₄SiH₂₀O₃), in a periodic cell of 12.00 by 12.00 Å at 120° (1.25 nm²) that is 27.5 Å high. The cell's sides and the held atoms' places were set beforehand, with our DFT code, another plane-wave PAW code.", "dft": "Plane-wave PAW DFT in VASP 6.6.1, with a cutoff of 500 eV, a 2×2 mesh of k-points shifted from Γ by 0.5 and 0.5 of a step, Gaussian smearing of 0.01 eV and a dipole correction. Each gas is one molecule in a box, at the same cutoff. The PAW datasets are VASP's Ge_GW, Ge_d, H_GW, O_GW_new and Si, whose projectors are applied in real space on slabs. Of an element's two, the one with the d shell as valence is for its atoms in the bonds that the search named, those that leave, those bound to N, O or F before the step, and a gas's. Structures were converged on r²SCAN+rVV10's own forces, to 0.045 eV/Å unless a doubt says otherwise, by our optimiser, in which a learned potential only chooses the next point. Each energy is then a single point from a fresh start, with its total moment held at a whole number. Where a closed shell on a slab had orbitals that polarise easily, or a narrow gap, a start with opposed moments was tried too, and a triplet if that won, if the gap was narrow or, in r²SCAN+rVV10, if one atom had filled and empty levels close together. A molecule with a small gap was tried at other total moments. Other methods began from r²SCAN+rVV10's moments, and on a slab kept an open shell's total. The lowest state is given, and that search can miss a lower one. The values in HSE06-D3(BJ), rev-vdW-DF2 and RPBE are such single points on r²SCAN+rVV10's structures, and not those methods' own minima or saddles. RPBE has no dispersion term, so can put a state that dispersion binds, as it does a large adsorbed molecule, far too high. Short launches in RPBE start each run, seed its spins, and print the charges of r²SCAN+rVV10's orbitals, which they then hold still. Their energies and forces, of which VASP can warn, aren't used. HSE06's exact exchange is on VASP's coarser grid (PRECFOCK = Fast), which by an estimate puts about 1% of such cases off by 0.02 to 0.05 eV, or over 10% of a small value.", "search": "Paths were searched with the potential PET-MAD (PET-MAD-S 1.6, learned from r²SCAN without spin), with D3(BJ) added. From 1 choice of reacting atoms it relaxed 112 poses with the bonds half made, tried to climb from 16 of them to saddles, and drove the bonds from 10 other starts, and found 19 paths, repeats included. 4 of the lowest paths were then tried in DFT. The record gives one that runs downhill from the gas if there is one, and otherwise the lowest, preferring those without side reactions. Each saddle has a negative curvature in DFT, and was followed down on both sides. A lower path, or another reaction altogether, may exist. Any barrier between the gas and the path's start wasn't searched for in DFT. Beside those counts, a second search from 40 new starts, with another learned potential, offered DFT no further path. The lowest product was also sought by a second search, from new starts.", "clusters": "A value “on a cluster” is the slab's in HSE06-D3(BJ), plus the named method's less HSE06-D3(BJ)'s on H14Ge4O4Si, which is cut from each structure around the reacting atoms, with H on its 9 cut bonds. A gas is its own cluster. Those runs are PySCF's, all-electron and scalar-relativistic (X2C), with density fitting and no counterpoise correction. The functionals are in x2c-TZVPPall with added diffuse functions, and the VV10 and rVV10 terms are evaluated on densities that were converged without them. Whatever the cluster leaves out, such as most of a molecule's binding by dispersion, stays the hybrid's. As a test of the cut, the change from r²SCAN+rVV10 to HSE06-D3(BJ) in the barrier differs by 0.01 eV between cluster and slab, or 1% of that value. In six steps of deposition, ωB97M-V's values on a cluster lay a mean 0.07 eV (6%) from its values on the whole slab in our DFT code, mostly binding more, and 0.19 eV (25%) for one adsorption.", "zero_point_terms": "They are harmonic, from the vibrations of 14 atoms at and around the reacting bonds, with all the others held. DFT's are from central differences of 0.03 Å, which soften the turning of an X–H, so that a free H₂'s or HF's reads up to about 200i cm⁻¹. "}, "known_errors": ["Where 17 saddles from the same search were set against experiments, mostly for small molecules on silicon and metals, r²SCAN+rVV10's energy from the gas was off by 0.38 eV on average (70% of their mean size), and too low in 16. Against seven measured activation energies of eliminations from silanes, halodisilanes and germanes in the gas, r²SCAN+rVV10 with zero-point terms was off by 0.18 eV on average (8%), and missed our mark on the changes between like reactions (0.28 eV off, or about 100% of their mean size). On those molecules ωB97M-V (7%) and CCSD(T) (5%) met our marks. The highest step of one atom's removal didn't predict the measured activation energies of eight whole etches of Si and SiO₂, and missed our mark. Three of those, all by halogens or their atoms, had a stage for which no path to a stable product was found, and the other five were off by 0.8 eV on average (about 80%). These checks, and any counts of repeated searches, are from calculations in our DFT code, another code. The quickest 26 of 28 steps that were searched afresh in both codes had the same sort of outcome, though in one a search found only a part of the path. Their r²SCAN+rVV10 barriers and other energies differed by a mean 0.018 eV (under 2%), and by at most 0.05 eV but for two reaction energies (0.13 and 0.28 eV), whose searches probably found different products. The other 2 weren't compared.", "In a random 44 steps with a whole barrier, a harder search from another seed moved that by a mean 0.04 eV (3%), and lowered no highest saddle by over 0.05 eV, but in two it found only a barrier 0.3 or 0.5 eV (5 or 48%) higher. Of eight with a partial or stray path, it lowered one by 1.05 eV (75% of those barriers' mean). Of 11 with no barrier, it gave a saddle in one. ", "Energies are electronic ones, extrapolated to no smearing, with no zero-point, thermal or entropy terms and no spin–orbit coupling. They hold for this slab and coverage, and the slab's size wasn't varied for this case."], "reacting_bonds": {"mechanism_searched": "The reacting Si atom gains OH, and the Ge atom from which it parts gains H.", "site_and_mechanism": "directly", "bonds_to_form": ["Si72–O79", "Ge46–H80"], "bonds_to_break": ["O79–H80", "Si72–Ge46"]}, "outcome": "One saddle was found on the path.", "values": [{"quantity": "barrier", "definition": "The energy of the saddle less that of the adsorbed complex. The path itself starts 0.24 eV above the latter, and no barrier between those two was calculated.", "eV": {"r²SCAN+rVV10": 1.15, "HSE06-D3(BJ)": 1.23, "rev-vdW-DF2": 1.13, "RPBE": 1.18, "ωB97M-V on a cluster": 1.22}, "agreement": "The slab's 3 methods with dispersion span 0.10 eV, or 9% of r²SCAN+rVV10's value.", "zero_point_term_to_add_eV": {"r²SCAN+rVV10": -0.01}}, {"quantity": "saddle's energy from the gas", "definition": "The energy of the saddle less that of the reactants apart. It's negative where the saddle lies below the gas's level.", "eV": {"r²SCAN+rVV10": 0.63, "HSE06-D3(BJ)": 0.75, "rev-vdW-DF2": 0.66, "RPBE": 0.99, "ωB97M-V on a cluster": 0.76}, "agreement": "The slab's 3 methods with dispersion agree on the sign, and span 0.12 eV, or 19% of r²SCAN+rVV10's value. RPBE, without dispersion, has the same sign as r²SCAN+rVV10.", "zero_point_term_to_add_eV": {"r²SCAN+rVV10": 0.1}}, {"quantity": "reverse barrier", "definition": "The energy of the saddle less that of the path's end.", "eV": {"r²SCAN+rVV10": 1.55, "HSE06-D3(BJ)": 1.5, "rev-vdW-DF2": 1.4, "RPBE": 1.72, "ωB97M-V on a cluster": 1.65}, "agreement": "The slab's 3 methods with dispersion span 0.15 eV, or 10% of r²SCAN+rVV10's value.", "zero_point_term_to_add_eV": {"r²SCAN+rVV10": 0.11}}, {"quantity": "adsorption energy", "definition": "The energy of the adsorbed complex less that of the reactants apart. It's negative where the gas binds, before it reacts. Only places near the reacting sites were searched.", "eV": {"r²SCAN+rVV10": -0.52, "HSE06-D3(BJ)": -0.47, "rev-vdW-DF2": -0.47, "RPBE": -0.19, "ωB97M-V on a cluster": -0.46}, "agreement": "The slab's 3 methods with dispersion agree on the sign, and span 0.05 eV, or 10% of r²SCAN+rVV10's value. RPBE, without dispersion, has the same sign as r²SCAN+rVV10.", "zero_point_term_to_add_eV": {"r²SCAN+rVV10": 0.11}}, {"quantity": "reaction energy", "definition": "The energy of the products apart less that of the reactants apart. It's negative where the step releases energy. The surface after was relaxed from this path's end, and may not be in its lowest form.", "eV": {"r²SCAN+rVV10": -0.72, "HSE06-D3(BJ)": -0.49, "rev-vdW-DF2": -0.56, "RPBE": -0.9, "ωB97M-V on a cluster": -0.67}, "agreement": "The slab's 3 methods with dispersion agree on the sign, and span 0.23 eV, or 32% of r²SCAN+rVV10's value. RPBE, without dispersion, has the same sign as r²SCAN+rVV10.", "zero_point_term_to_add_eV": {"r²SCAN+rVV10": 0.0}}, {"quantity": "reaction energy before anything leaves", "definition": "The energy of the path's end less that of the reactants apart.", "eV": {"r²SCAN+rVV10": -0.92, "HSE06-D3(BJ)": -0.75, "rev-vdW-DF2": -0.74, "RPBE": -0.73, "ωB97M-V on a cluster": -0.89}, "agreement": "The slab's 3 methods with dispersion agree on the sign, and span 0.18 eV, or 20% of r²SCAN+rVV10's value. RPBE, without dispersion, has the same sign as r²SCAN+rVV10.", "zero_point_term_to_add_eV": {"r²SCAN+rVV10": -0.01}}, {"quantity": "desorption energy of what leaves", "definition": "The energy of the products apart less that of the path's end. It includes the surface's relaxation afterwards, and no barrier to it was searched for.", "eV": {"r²SCAN+rVV10": 0.2, "HSE06-D3(BJ)": 0.25, "rev-vdW-DF2": 0.18, "RPBE": -0.16, "ωB97M-V on a cluster": 0.22}, "agreement": "The slab's 3 methods with dispersion agree on the sign, and span 0.07 eV, or 35% of r²SCAN+rVV10's value. RPBE, without dispersion, has the opposite sign to r²SCAN+rVV10.", "zero_point_term_to_add_eV": {"r²SCAN+rVV10": 0.01}}], "rate_constants": {"about": "log₁₀ of rates in s⁻¹ over one saddle at one site, by harmonic transition-state theory. Each takes its method's energies, and r²SCAN+rVV10's quantum vibrations of the atoms that the zero-point terms cover, with those under 50 cm⁻¹ raised to that. The spread is that of the methods with dispersion. It isn't the whole error, since tunnelling, other paths, anharmonic motion and the other atoms' entropy are left out. None is given where a barrier is too low for the theory, or from a molecule that the method binds by under 3kT. They haven't been checked against measurements, and aren't rates of growth or etching.", "tables": [{"of": "From the gas over the saddle. It's for a free site and an ideal gas at 1 Torr, and holds while adsorbed molecules mostly desorb again. None is given where they would mostly fill the site.", "rates": [{"celsius": 25, "log10_per_second": {"r²SCAN+rVV10": -9.9, "HSE06-D3(BJ)": -12.0, "rev-vdW-DF2": -10.4, "RPBE": -16.0, "ωB97M-V on a cluster": -12.1}, "spread_in_decades": 2.2}, {"celsius": 250, "log10_per_second": {"r²SCAN+rVV10": -4.9, "HSE06-D3(BJ)": -6.0, "rev-vdW-DF2": -5.1, "RPBE": -8.3, "ωB97M-V on a cluster": -6.1}, "spread_in_decades": 1.2}, {"celsius": 600, "log10_per_second": {"r²SCAN+rVV10": -2.1, "HSE06-D3(BJ)": -2.8, "rev-vdW-DF2": -2.2, "RPBE": -4.1, "ωB97M-V on a cluster": -2.8}, "spread_in_decades": 0.7}]}, {"of": "From the adsorbed complex over the saddle. The molecule can desorb instead, so this doesn't rank gases by how readily they react.", "rates": [{"celsius": 25, "log10_per_second": {"r²SCAN+rVV10": -7.1, "HSE06-D3(BJ)": -8.4, "rev-vdW-DF2": -6.8, "RPBE": -7.6, "ωB97M-V on a cluster": -8.4}, "spread_in_decades": 1.6}, {"celsius": 250, "log10_per_second": {"r²SCAN+rVV10": 1.1, "HSE06-D3(BJ)": 0.4, "rev-vdW-DF2": 1.3, "RPBE": null, "ωB97M-V on a cluster": 0.4}, "spread_in_decades": 0.9}, {"celsius": 600, "log10_per_second": {"r²SCAN+rVV10": 5.5, "HSE06-D3(BJ)": 5.0, "rev-vdW-DF2": 5.6, "RPBE": null, "ωB97M-V on a cluster": 5.0}, "spread_in_decades": 0.6}]}, {"of": "Backwards from the path's end over the saddle. The molecule can desorb instead, so this doesn't rank gases by how readily they react.", "rates": [{"celsius": 25, "log10_per_second": {"r²SCAN+rVV10": -16.7, "HSE06-D3(BJ)": -15.8, "rev-vdW-DF2": -14.1, "RPBE": null, "ωB97M-V on a cluster": -18.4}, "spread_in_decades": 4.3}, {"celsius": 250, "log10_per_second": {"r²SCAN+rVV10": -4.8, "HSE06-D3(BJ)": -4.3, "rev-vdW-DF2": -3.3, "RPBE": null, "ωB97M-V on a cluster": -5.8}, "spread_in_decades": 2.5}, {"celsius": 600, "log10_per_second": {"r²SCAN+rVV10": null, "HSE06-D3(BJ)": 1.8, "rev-vdW-DF2": null, "RPBE": null, "ωB97M-V on a cluster": 0.9}}]}]}, "notes": ["A separate search over sites and conformers found no product of this equation alone that lies more than 0.05 eV below this path's."], "states": {"about": "All of these are r²SCAN+rVV10's, unless a key names another method. An atom's number is its place in the cell, and a bonded neighbour is any atom within about 1.3 times the sum of the covalent radii, which at a saddle can be a mere contact. Energies count from the surface before the step, with any arriving gas far away. An imaginary wavenumber is from DFT's curvature along a direction that the optimiser's model gave, so its size is roughly a lower limit. Stiff vibrations are the harmonic ones above 1300 cm⁻¹, of the atoms around the reacting bonds alone. A slab's gap and edges are those of the whole thin slab at its k-points, surface states and underside included, so they aren't the material's own. Those points omit Γ, so they can overstate even the slab's gap, and serve only to compare states. Where a molecule has no bound empty level, its LUMO is a state of its box. The dipole is the whole cell's, and is positive where its positive end is on top. Bader's charges are left out where their basins were doubtful, and on a slab with covalent bonds between like atoms, where their signs can mislead. Hirshfeld's are on another scale, and are usually several times smaller. ", "in_order": [{"state": "the surface before the step", "is": "a minimum", "lengths_Å": {"Si72–Ge46": 2.37}, "stiff_vibrations_per_cm": [3754, 3813, 3823], "bonded_neighbours_Å": {"Ge46": "Si72 2.37, Ge40 2.44, Ge39 2.44, Ge37 2.44", "Si72": "O73 1.63, O75 1.63, O77 1.64, Ge46 2.37"}, "hirshfeld_charges_e": {"Ge46": -0.01, "Si72": 0.43}, "gap_eV": {"r²SCAN+rVV10": 1.49, "HSE06-D3(BJ)": 1.82}, "band_edges_from_the_vacuum_eV": {"r²SCAN+rVV10": {"highest_filled": -4.57, "lowest_empty": -3.09}, "HSE06-D3(BJ)": {"highest_filled": -4.78, "lowest_empty": -2.96}}, "dipole_e_Å": 0.08}, {"state": "the arriving gas", "is": "a molecule of H₂O", "lengths_Å": {"O79–H80": 0.96}, "stiff_vibrations_per_cm": [1629, 3778, 3882], "bonded_neighbours_Å": {"O79": "H80 0.96, H81 0.96", "H80": "O79 0.96"}, "hirshfeld_charges_e": {"O79": -0.31, "H80": 0.15}, "homo_lumo_gap_eV": {"r²SCAN+rVV10": 7.19, "HSE06-D3(BJ)": 7.95}}, {"state": "the adsorbed complex", "is": "a minimum off the path, the lowest that was found with the gas whole, which may lie at another site", "energy_eV": -0.52, "lengths_Å": {"O79–H80": 0.96, "O79–H76": 1.81, "H81–O77": 2.04}, "stiff_vibrations_per_cm": [1622, 3430, 3658, 3748, 3807, 3819], "bonded_neighbours_Å": {"H76": "O75 0.98", "O77": "H78 0.96, Si72 1.66", "O79": "H80 0.96, H81 0.97", "H80": "O79 0.96", "H81": "O79 0.97"}, "hirshfeld_charges_e": {"H76": 0.12, "O77": -0.28, "O79": -0.25, "H80": 0.15, "H81": 0.13}, "gap_eV": {"r²SCAN+rVV10": 1.49, "HSE06-D3(BJ)": 1.82}, "dipole_e_Å": -0.06}, {"state": "the path's start", "is": "a minimum", "energy_eV": -0.27, "lengths_Å": {"Si72–O79": 3.44, "Ge46–H80": 4.1, "O79–H80": 0.97, "Si72–Ge46": 2.38}}, {"state": "the saddle", "is": "a saddle", "energy_eV": 0.63, "lengths_Å": {"Si72–O79": 1.81, "Ge46–H80": 2.51, "O79–H80": 0.99, "Si72–Ge46": 3.11}, "angles_deg": {"H80–O79–Si72": 118, "Ge46–Si72–O79": 72, "O79–H80–Ge46": 117, "Si72–Ge46–H80": 50}, "stiff_vibrations_per_cm": [1446, 3344, 3638, 3743, 3749, 3858], "bonded_neighbours_Å": {"Ge46": "Ge40 2.46, Ge37 2.46, Ge39 2.48", "Si72": "O77 1.61, O75 1.61, O73 1.63, O79 1.81", "O79": "H81 0.97, H80 0.99, Si72 1.81", "H80": "O79 0.99"}, "hirshfeld_charges_e": {"Ge46": -0.1, "Si72": 0.54, "O79": -0.11, "H80": 0.15}, "gap_eV": {"r²SCAN+rVV10": 1.45, "HSE06-D3(BJ)": 1.78}, "dipole_e_Å": 0.36}, {"state": "the path's end", "is": "a minimum", "energy_eV": -0.92, "lengths_Å": {"Si72–O79": 1.64, "Ge46–H80": 1.55, "O79–H80": 2.79, "Si72–Ge46": 4.46}, "stiff_vibrations_per_cm": [2037, 3832, 3837, 3850, 3867], "bonded_neighbours_Å": {"Ge46": "H80 1.55, Ge39 2.43, Ge40 2.44, Ge37 2.44", "Si72": "O73 1.62, O77 1.63, O75 1.63, O79 1.64", "O79": "H81 0.96, Si72 1.64", "H80": "Ge46 1.55"}, "hirshfeld_charges_e": {"Ge46": 0.05, "Si72": 0.54, "O79": -0.31, "H80": -0.06}, "gap_eV": {"r²SCAN+rVV10": 1.48, "HSE06-D3(BJ)": 1.82}, "dipole_e_Å": -0.08}, {"state": "the surface after the step", "is": "a minimum", "lengths_Å": {"Ge46–H80": 1.54}, "stiff_vibrations_per_cm": [2037], "bonded_neighbours_Å": {"Ge46": "H80 1.54, Ge39 2.44, Ge40 2.44, Ge37 2.44", "H80": "Ge46 1.54"}, "hirshfeld_charges_e": {"Ge46": 0.05, "H80": -0.06}, "gap_eV": {"r²SCAN+rVV10": 1.49, "HSE06-D3(BJ)": 1.82}, "band_edges_from_the_vacuum_eV": {"r²SCAN+rVV10": {"highest_filled": -4.69, "lowest_empty": -3.2}, "HSE06-D3(BJ)": {"highest_filled": -4.87, "lowest_empty": -3.06}}, "dipole_e_Å": 0.0}, {"state": "the leaving gas", "is": "a molecule of SiH₄O₄", "lengths_Å": {"Si72–O79": 1.63}, "stiff_vibrations_per_cm": [3854, 3855, 3860, 3861], "bonded_neighbours_Å": {"Si72": "O79 1.63, O77 1.63, O73 1.63, O75 1.63", "O79": "H81 0.96, Si72 1.63"}, "hirshfeld_charges_e": {"Si72": 0.55, "O79": -0.31}, "homo_lumo_gap_eV": {"r²SCAN+rVV10": 7.22, "HSE06-D3(BJ)": 7.94}}]}, "structures": {"about": "Positions in Å of the reacting groups and the atoms that hold them, with the vacuum along +z. The minima and saddles are r²SCAN+rVV10's. The slab is periodic in its plane, so two bonded atoms may be printed a cell apart.", "the path's start": "Ge37 2.01 8.06 14.03; Ge39 4.02 4.62 14.08; Ge40 6.01 8.08 14.08; Ge46 4.01 6.93 14.88; Si72 3.83 7.03 17.25; O73 5.18 7.76 17.83; H74 5.09 8.21 18.67; O75 2.48 7.81 17.74; H76 2.24 8.63 17.28; O77 3.79 5.54 17.93; H78 3.04 4.97 17.71; O79 6.76 5.29 17.67; H80 5.90 4.92 17.91; H81 6.63 6.24 17.82", "the saddle": "Ge37 2.07 8.04 14.07; Ge39 4.00 4.71 14.06; Ge40 5.93 8.05 14.06; Ge46 4.01 6.95 15.13; Si72 4.01 7.01 18.24; O73 4.25 6.65 19.81; H74 4.79 7.27 20.30; O75 4.77 8.42 18.05; H76 4.86 8.79 17.16; O77 2.43 6.73 18.05; H78 2.06 6.82 17.16; O79 5.00 5.59 17.72; H80 4.90 5.28 16.78; H81 5.14 4.87 18.35", "the path's end": "Ge37 2.00 8.09 14.06; Ge39 4.00 4.61 14.05; Ge40 6.00 8.08 14.05; Ge46 4.00 6.92 14.82; Si72 3.33 8.12 19.07; O73 2.88 8.67 20.52; H74 3.55 9.08 21.07; O75 4.15 9.27 18.24; H76 4.98 8.99 17.85; O77 1.90 7.74 18.39; H78 1.92 7.41 17.49; O79 4.37 6.86 19.13; H80 4.01 6.89 16.37; H81 4.06 6.05 19.55"}, "run_times": ["relaxations with the learned potential PET-MAD and D3(BJ) (78 atoms): 121 s on 8 vCPUs (AMD EPYC).", "search for the step's paths with the learned potential PET-MAD and D3(BJ) (81 atoms): 2,791 s on 16 vCPUs (AMD EPYC).", "starts for a second search with the learned potential PET-MAD and D3(BJ) (81 atoms): 309 s on 8 vCPUs (AMD EPYC).", "searches for saddles and their ends with a learned potential, and not DFT (81 atoms): 285 s on one shared H100.", "search for the lowest product with the learned potential PET-MAD and D3(BJ) (81 atoms): 162 s on 16 vCPUs (AMD EPYC).", "first guesses at the step's saddles with the learned potential PET-MAD and D3(BJ) (81 atoms): 316 s on 16 vCPUs (AMD EPYC).", "relaxations with a learned potential, and not DFT (72 atoms): 19 s on one shared H100.", "checks of the proposed structures with the learned potential PET-MAD and D3(BJ) (81 atoms): 66 s on 8 vCPUs (AMD EPYC).", "single points of a molecule or a capped cluster in HSE06-D3(BJ), ωB97M-V, r²SCAN+rVV10, in a triple-zeta basis, in PySCF, 4 runs (20 to 23 atoms): 146 to 223 s each on 16 vCPUs (AMD EPYC).", "single points of a molecule or a capped cluster in HSE06-D3(BJ), ωB97M-V, r²SCAN+rVV10, in a triple-zeta basis, in PySCF, 3 runs (3 to 14 atoms): 12 to 102 s each on 8 vCPUs (AMD EPYC, Intel Xeon)."]}